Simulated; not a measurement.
{"formula": "HfO2", "space_group": "P2_1/c", "property": "relaxed structure and ground state", "method": {"name": "r²SCAN+rVV10", "program": "dft", "spin_orbit_shift_from": {"band gap": "r²SCAN+rVV10+SOC", "formation energy": "r²SCAN+rVV10+SOC"}, "in_general": "The crystal is relaxed with density functional theory in a plane-wave PAW code, using r²SCAN+rVV10, with spin. That is r²SCAN, a meta-GGA functional, with the nonlocal rVV10 term for dispersion forces. DFT starts from a learned potential's guess (PET-MAD or PET-OMat) where that lies near the starting structure, and from the starting structure too where the guess goes far. A few collinear magnetic orders are tried wherever a moment survives, and the relaxation keeps the starting symmetry unless such an order lowers it. All this is at 0 K, for perfectly ordered crystals, without zero-point energy, spin–orbit coupling or a Hubbard U.", "caveats": ["In tests, the formation energies of hafnium's oxides and nitrides differed by up to 0.07 eV per atom between programs that used the same functional."]}, "values": {"volume_Å3_per_atom": 11.42, "density_g_per_cm3": 10.2, "formation_energy_eV_per_atom": -3.864, "cohesive_energy_eV_per_atom": 7.99, "band_gap_eV": 4.59, "least_direct_gap_eV": 4.66, "formation_energy_with_spin_orbit_eV_per_atom": -3.859, "band_gap_with_spin_orbit_eV": 4.59, "magnetic_order": "none"}, "structure": {"cell": {"a": 5.091, "b": 5.184, "c": 5.26, "beta": 99.27}, "sites": [["Hf", "4e", 0.2233, 0.0414, 0.2918], ["O", "4e", 0.0535, 0.7414, 0.5195], ["O", "4e", 0.4261, 0.1587, 0.6625]], "relaxed_in": "r²SCAN+rVV10", "starting_structure": "a measured one from the Crystallography Open Database", "before_relaxation": {"space_group": "P2_1/c", "cell": {"a": 5.118, "b": 5.186, "c": 5.284, "beta": 99.35}, "sites": [["Hf", "4e", 0.2245, 0.0397, 0.292], ["O", "4e", 0.0513, 0.7419, 0.5199], ["O", "4e", 0.4258, 0.1684, 0.6533]]}}, "measured": ["Measured at an unlisted temperature: a = 5.118 Å, b = 5.186 Å, c = 5.284 Å and β = 99.35° (Journal of Solid State Chemistry 179, 512, 2006; COD 1528988). The relaxed volume is 1.0% smaller. In the measured cell, the relaxed fractional coordinates put every atom within 0.07 Å of its measured place."], "notes_on_the_results": {"notes": ["Relaxed HfO₂: space group P2_1/c, 12 atoms in the primitive cell, 11.42 Å³ per atom, 10.20 g/cm³", "Neighbours: Hf has 7 O at 2.04 to 2.24 Å. O1 has 4 Hf at 2.13 to 2.24 Å. O2 has 3 Hf (1 at 2.04, 1 at 2.05 and 1 at 2.14 Å). The shortest Hf–Hf distance is 3.31 Å.", "Formation energy: −3.864 eV per atom, from hcp Hf (space group P6_3/mmc) and O₂ molecules.", "Magnetism: no moments survive from a start with parallel spins.", "Band gap (r²SCAN+rVV10): 4.59 eV, indirect, from Γ to the zone-boundary point k = (0.5, 0, 0). The least direct gap is 4.66 eV, at a point near k = (0.45, 0, 0.13). Here k is in the reciprocal axes of the conventional cell.", "Band gap in r²SCAN+rVV10, with spin–orbit coupling: 4.59 eV, against 4.59 eV without it. With it the least direct gap is 4.66 eV.", "In r²SCAN+rVV10 the coupling raises the formation energy by 0.005 eV per atom, to −3.859."]}, "run_times": {"this_calculation": ["r²SCAN+rVV10 single point, 2 runs (12 atoms): 12 s (48 k-points) and 41 s (72 k-points, spin-polarised) on 4 vCPUs (Intel Xeon).", "r²SCAN+rVV10 single point (12 atoms, 280 k-points): 10 s on 16 vCPUs (AMD EPYC).", "r²SCAN+rVV10 relaxation (12 atoms, 72 k-points, 8 steps): 32 s on 16 vCPUs (AMD EPYC).", "r²SCAN+rVV10 single point with band energies (12 atoms, 72 k-points, bands at 147 k-points): 8 s on 16 vCPUs (AMD EPYC).", "r²SCAN+rVV10 single point with band energies, 2 runs (12 atoms, 72 k-points): 18 s (bands at 20 k-points) and 19 s (bands at 22 k-points) on 4 vCPUs (Intel Xeon).", "r²SCAN+rVV10+SOC single point with band energies (12 atoms, 48 k-points, bands at 15 k-points): 29 s on 16 vCPUs (AMD EPYC).", "Together these used 27 vCPU-minutes."]}}